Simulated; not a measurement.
{"formula": "S2I2O11", "space_group": "P2_1/c", "property": "point defect", "of": {"defect": "O vacancy", "site": ["O", "4e", 0.0781, 0.6669, 0.6832]}, "method": {"name": "DD-RSH-CAM supercell at one k-point, with the atoms held where r²SCAN+rVV10 left them after a search in PBEsol, and corrected for its size", "program": "VASP 6.6.1, with our DFT code for the band gap and the permittivities, and pydefect 0.10.1 for the correction", "known_error": "Seven anion vacancies' levels were 0.2 eV from measured ones on average."}, "notes": ["Only the nearest neighbours are listed, so longer bonds may be left out.", "In our tests on nine oxides of Zn, Cd or main-group metals, DD-RSH-CAM's gap was always wider than the measured one, by 0.7 eV on average. So this gap may be too wide, and levels may lie nearer one edge or both than is given.", "The remaining notes are on the crystal's structure and ground state.", "The gap in r²SCAN+rVV10 is typically 20 to 30% too narrow, by our tests."], "caution": "Some of these results are doubtful; see the notes after them.", "structure": {"cell": {"a": 9.13, "b": 10.251, "c": 8.742, "beta": 94.48}, "sites": [["S", "4e", 0.1884, 0.1471, 0.2199], ["S", "4e", 0.3051, 0.0948, 0.7215], ["I", "4e", 0.111, 0.6686, 0.8827], ["I", "4e", 0.4187, 0.7149, 0.3822], ["O", "4e", 0.0781, 0.6669, 0.6832], ["O", "4e", 0.0838, 0.1984, 0.096], ["O", "4e", 0.1185, 0.0812, 0.3407], ["O", "4e", 0.1759, 0.027, 0.662], ["O", "4e", 0.2086, 0.6648, 0.4011], ["O", "4e", 0.2525, 0.2227, 0.8121], ["O", "4e", 0.3103, 0.0846, 0.1575], ["O", "4e", 0.3243, 0.6181, 0.8933], ["O", "4e", 0.3878, 0.1464, 0.5947], ["O", "4e", 0.3979, 0.0325, 0.8418], ["O", "4e", 0.4181, 0.7102, 0.1812]], "relaxed_in": "r²SCAN+rVV10", "starting_structure": "a calculated one from the Materials Project"}, "values": {"host_band_gap_eV": 6.1, "stable_charges": [2, 0], "further_charges_may_be_stable": true, "transition_levels": [{"charges": "+2/0", "above_valence_band_eV": 2.46, "below_conduction_band_eV": 3.64}]}, "ground_state": {"method": "r²SCAN+rVV10", "program": "our DFT code", "energy_above_hull_meV_per_atom": 0, "magnetic_order": "none"}, "notes_on_the_results": {"notes": ["Charges from +2 to 0 were calculated, in a supercell of 120 atoms whose images lie 12.1 Å apart. There, at one mean-value k-point, away from Γ, VASP relaxed eight defect structures with PBEsol, and then, with r²SCAN+rVV10, the best at each charge that the defect held. A relaxation stops, often at its first step in the second functional, once it is predicted to gain under 4 meV more in the first or 8 meV in the second, and that gain is counted. One that runs out of steps may have up to 50 meV left. The size correction (after Kumagai and Oba) uses a static permittivity of 4.0 to 19.0 by axis. Of three sites it is on the one that is lowest at a charge of +2, by 0.54 and 0.56 eV in PBEsol. Its other charges were started only there, and on another site its levels may differ. Of the eleven sites that O has, only three were calculated.", "VASP then ran DD-RSH-CAM on three of the defect's structures and on the perfect cell, with the atoms held. Those are the states that were stable in r²SCAN or might become so, and the hybrid hasn't tested any other charge. The valence-band top is the perfect cell's highest level, moved by r²SCAN's step from its k-point to the true top, and the gap of 6.1 eV is DD-RSH-CAM's by our DFT code. These values leave out spin–orbit coupling, which narrows the ground state's gap by 0.06 eV. DD-RSH-CAM's share of exact exchange falls from 100% at short range to 29% at long range, which is the inverse of the crystal's electronic permittivity, and is half way between at 0.4 Å.", "As the Fermi level rises through the gap, the defect's charge goes from +2 to 0. (+2/0) lies 2.46 eV above the valence-band top and 3.64 eV below the conduction-band bottom. It takes more than one electron at once (negative U), and there the charge +1 lies 0.16 eV higher. No negative state was found to be stable in the gap.", "Counting from the valence-band top, the study from r²SCAN+rVV10's energies, in HSE06's gap of 4.3 eV, has (+2/0) at 1.54 eV. That puts (+2/0) 2.80 eV below HSE06's conduction-band bottom.", "At a charge of +2, one I atom nearby moves 1.5 Å away from the site, and then has 4 O at 1.84 to 2.21 Å. At a charge of 0, its nearest I (at first 1.75 Å away) moves about 0.05 Å inwards.", "At a charge of 0, DD-RSH-CAM leaves a force of 1.9 eV/Å, net of any in the perfect cell, on an atom, so that state might gain up to some tenths of an eV by relaxing.", "No run was made at a negative charge, since the search stops where PBEsol shows no level of the defect's own for more electrons, so such a state isn't ruled out."]}, "run_times": {"this_property": ["Our DFT code, r²SCAN DFPT permittivity and Born charges with their ground state (60 atoms, 16 k-points, further k-points of its own for the field's response): 67 s on 16 vCPUs (Intel Xeon).", "Our DFT code, RPA@r²SCAN dielectric matrix at one q-point with its ground state (60 atoms, 1 k-point, 3,403 empty bands, 100 eV screening cutoff): 5.5 min on 16 vCPUs (Intel Xeon).", "Our DFT code, DD-RSH-CAM single point (60 atoms, 8 k-points): 3.8 min on 32 vCPUs (Intel Xeon).", "Our DFT code, DD-RSH-CAM's screened stand-in single point with band energies (60 atoms, 8 k-points, bands at 2 k-points): 4.1 min on 32 vCPUs (Intel Xeon).", "Our DFT code, r²SCAN single point, 2 runs (60 atoms): 17 s (16 k-points) and 23 s (54 k-points) on 16 vCPUs (AMD EPYC).", "Our DFT code, r²SCAN single point with band energies (60 atoms, 16 k-points, bands at 60 k-points): 52 s on 16 vCPUs (AMD EPYC).", "Our DFT code, r²SCAN single point with band energies (60 atoms, 16 k-points, bands at 15 k-points): 1.8 min on 4 vCPUs (Intel Xeon Platinum 8259CL).", "Our DFT code, HSE06 single point with band energies (60 atoms, 8 k-points, bands at 2 k-points): 4.2 min on 32 vCPUs (Intel Xeon).", "Our DFT code, r²SCAN single point with band energies (60 atoms, 36 k-points, bands at 4 k-points): 46 s on 16 vCPUs (Intel Xeon).", "Our DFT code, r²SCAN DFPT Γ-point phonons, permittivity and Born charges with their ground state (60 atoms, 16 k-points, further k-points of its own for the field's response): 11 s on one H100 GPU.", "pydefect, finite-size charge corrections, 10 runs: 2 to 4 s each on 4 vCPUs (AMD EPYC), summing to 28 s.", "Its runs, timed or not, include those on the perfect crystal, and the semilocal search for the defect's structures."]}}